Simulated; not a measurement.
{"formula": "Ba2LaTeO6", "space_group": "I4/m", "property": "relaxed structure and formation energy", "method": {"name": "r²SCAN", "program": "dft", "known_error": "On oxides and halides in our tests, it missed measured formation enthalpies by 0.07 eV per atom and volumes by 1% on average. Its competing phases and elements may have used any of our builds. Put on one zero, their energies agreed within 0.13 meV per atom in nine of ten, but about one magnetic run in fifty ended in another state."}, "notes": ["A learned potential took the relaxation's first steps, and DFT finished it. No distortion of lower symmetry was looked for, except any that an order of spins or orbitals brings, so the crystal may be unstable against one.", "The values with spin–orbit coupling rest on a further run, with no atom moved and the spins started along c. All the others leave it out.", "The hull is built from a list of measured and predicted phases of these elements, in the same method. Most of those were relaxed by a learned potential and then loosely by DFT, which in a few left the potential's cell as it was.", "The states at the Fermi level are averaged over about 0.1 eV.", "A label such as O1 counts that element's sites, in the structure's order.", "The formation energy is relative to bcc Ba, double hcp La, trigonal Te and O₂ molecules.", "Our list of phases has no other structure of this formula, so none was compared.", "Without a U, r²SCAN can turn an insulating oxide or halide with moments into a metal.", "r²SCAN can give a metal moments that are too large, or that the real one lacks, and can choose the wrong order."], "caution": "Some of these results are doubtful; see the notes after them.", "structure": {"cell": {"a": 6.147, "c": 8.845}, "sites": [["Ba", "4d", 0, 0.5, 0.25], ["La", "2a", 0, 0, 0], ["Te", "2b", 0, 0, 0.5], ["O", "4e", 0, 0, 0.266], ["O", "8h", 0.2156, 0.3206, 0]], "relaxed_in": "r²SCAN", "before_relaxation": {"source": "a calculated one from the Open Quantum Materials Database", "space_group": "I4/m", "cell": {"a": 6.119, "c": 8.826}, "sites": [["Ba", "4d", 0, 0.5, 0.25], ["La", "2a", 0, 0, 0], ["Te", "2b", 0, 0, 0.5], ["O", "4e", 0, 0, 0.2644], ["O", "8h", 0.2128, 0.3205, 0]]}}, "values": {"formation_energy_eV_per_atom": -2.572, "energy_above_hull_meV_per_atom": 139, "cohesive_energy_eV_per_atom": 5.3, "band_gap_eV": 0.0, "states_at_fermi_level_per_eV_per_atom": 0.26, "unenhanced_sommerfeld_coefficient_mJ_per_K2_per_mol_of_atoms": 0.62, "density_g_per_cm3": 6.33, "volume_Å3_per_atom": 16.71, "magnetic_order": "ferromagnetic", "kind_of_order_is_decided_in_this_method": false, "net_moment_μB_per_formula_unit": 0.51, "formation_energy_with_spin_orbit_eV_per_atom": -2.565, "band_gap_with_spin_orbit_eV": 0.0, "dimensions_of_bonding": 3, "is_polar": false, "nearest_neighbours_Å": {"Te–O": 2.07, "La–O": 2.35, "Ba–O": 2.8}, "neighbours": {"Ba": "12 O (4 at 2.80, 4 at 3.08 and 4 at 3.44 Å) [distorted BaO₁₂ cuboctahedron]", "La": "6 O (2 at 2.35 and 4 at 2.38 Å) [LaO₆ octahedron]", "Te": "6 O at 2.07 Å [TeO₆ octahedron]", "O1": "1 Te at 2.07 Å, 1 La at 2.35 Å and 4 Ba at 3.08 Å", "O2": "1 Te at 2.07 Å, 1 La at 2.38 Å and 4 Ba (2 at 2.80 and 2 at 3.44 Å)"}, "shortest_distances_of_other_pairs_Å": {"Ba–La": 3.79, "Ba–Te": 3.79}, "lowest_mixture_of_other_formulas": [{"formula": "Ba3TeO6", "space_group": "P-1", "share_of_atoms": 0.5, "formation_energy_eV_per_atom": -2.497, "structure_is_by_analogy": true}, {"formula": "BaLa2TeO7", "space_group": "P2_1/c", "share_of_atoms": 0.412, "formation_energy_eV_per_atom": -2.857, "structure_is_by_analogy": true}, {"formula": "La2O3", "space_group": "P-3m1", "share_of_atoms": 0.062, "formation_energy_eV_per_atom": -3.683, "structure_is_from": "the Materials Project"}, {"formula": "BaTe", "space_group": "Fm-3m", "share_of_atoms": 0.025, "formation_energy_eV_per_atom": -2.121, "structure_is_from": "the Materials Project"}], "energy_above_that_mixture_meV_per_atom": 139}, "notes_on_the_results": {"notes": ["Through its 12 O, Ba shares faces with 6 Ba, 4 La and 4 Te, and corners with 12 Ba. Through its 6 O, La shares faces with 8 Ba, and corners with 6 Te. Through its 6 O, Te shares faces with 8 Ba, and corners with 6 La.", "The magnetic order is undecided, since no order with opposed spins was tried.", "Its electrons could fill whole bands, but these overlap the next by at least 0.89 eV.", "Its states at the Fermi level have no value with spin–orbit coupling, since the ground state and the further runs with it and without it don't all have the same net moment, which may or may not be the coupling's doing.", "By the formula's charges, its Te has a partly filled s shell, so in the real crystal those ions may split into two valences, and have no moments. In our tests the lowest forms of BaBiO₃, SrBiO₃ and BiO₂ had two Bi sites and no moments."]}, "run_times": {"relaxation_and_ground_state": ["The learned potential PET-MAD, first guess at the structure, which DFT may not use (10 atoms): 18 s on 4 vCPUs (AMD EPYC).", "r²SCAN single point, 5 runs (10 atoms): from 3 s (5×5×5 k-mesh, light settings) to 7 s (8×8×8 k-mesh) on 4 vCPUs (AMD EPYC), summing to 23 s.", "r²SCAN single point (10 atoms, 8×8×8 k-mesh, spin-polarised): 19 s on 16 vCPUs (Intel Xeon).", "r²SCAN relaxation (10 atoms, 6×6×6 k-mesh, spin-polarised, 5 steps): 13 s on 16 vCPUs (Intel Xeon).", "r²SCAN single point with band energies (10 atoms, 8×8×8 k-mesh, bands at 209 k-points, spin-polarised): 12 s on 16 vCPUs (AMD EPYC).", "r²SCAN single point with density of states (10 atoms, 5×5×5 k-mesh, 10×10×10 k-mesh for the density of states, spin-polarised): 15 s on 16 vCPUs (AMD EPYC).", "r²SCAN+SOC single point with density of states (10 atoms, 5×5×5 k-mesh, 10×10×10 k-mesh for the density of states): 21 s on 16 vCPUs (AMD EPYC).", "Together these used 24 vCPU-minutes."]}}